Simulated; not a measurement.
{"formula": "C18H8CuF4N2O4", "space_group": "P-1", "property": "refractive index and optical absorption", "method": {"name": "r²SCAN+rVV10 by independent particles, moved to HSE06's gap, without excitons, local fields, phonons or spin–orbit coupling", "program": "dft", "known_error": "We have no test on magnets, and in our tests on 54 other crystals with direct gaps over 1.2 eV, it missed the refractive index measured below the gap by 3% on average."}, "notes": ["In a magnet one shift for all transitions is crude, and those within an ion's own shell, which colour many such crystals, are missing. Local fields would lower the index and the absorption most for light polarised perpendicular to its chains.", "The onsets share the error of HSE06's gap. In our tests on nine magnetic oxides of copper, HSE06's gap was always wider than the measured one, by 1.4 eV on average.", "Coordinates of k are in the reciprocal axes of the conventional cell.", "The remaining notes are on the crystal's structure and ground state.", "Without a U, the gap in r²SCAN+rVV10 of a compound with moments on an open d shell can be several times too narrow.", "r²SCAN+rVV10 can choose the wrong magnetic order, or give one to a crystal that really has none."], "caution": "The crystal's structure or ground state is in some doubt; see the notes after the results.", "values": {"refractive_index_at_long_wavelengths": 1.77, "electronic_permittivity": 3.14, "refractive_index_at_589_nm": 1.81, "refractive_index_at_589_nm_by_polarisation": {"at 50° from a": 1.59, "at 35° from b": 1.9, "nearly perpendicular to the ab plane": 1.93}, "birefringence_at_long_wavelengths": 0.306, "birefringence_at_589_nm": 0.345, "abbe_number": 25, "onset_of_direct_absorption_at_1_per_μm_eV": 3.8, "onset_above_band_gap_eV": 0.09, "onset_of_direct_absorption_at_10_per_μm_eV": 4.91, "direct_absorption_at_589_nm_per_μm": 0, "efficiency_of_an_ideal_solar_cell_0.5_μm_thick_by_direct_absorption_percent": 0.2}, "structure": {"cell": {"a": 8.202, "b": 9.501, "c": 10.8, "alpha": 75.43, "beta": 68.75, "gamma": 75.1}, "sites": [["N", "2i", 0.0729, 0.2607, 0.0313], ["N", "2i", 0.1062, 0.3279, 0.7762], ["H", "2i", 0.0363, 0.8638, 0.7846], ["H", "2i", 0.035, 0.2959, 0.6231], ["H", "2i", 0.0969, 0.242, 0.3371], ["H", "2i", 0.2039, 0.4828, 0.4483], ["H", "2i", 0.2999, 0.424, 0.204], ["H", "2i", 0.3503, 0.4981, 0.9595], ["H", "2i", 0.3619, 0.5629, 0.7587], ["H", "2i", 0.3676, 0.6181, 0.5195], ["Cu", "2i", 0.0291, 0.8114, 0.0756], ["C", "2i", 0.0471, 0.2185, 0.1633], ["C", "2i", 0.1249, 0.2761, 0.2295], ["C", "2i", 0.1093, 0.3577, 0.6478], ["C", "2i", 0.179, 0.3606, 0.9593], ["C", "2i", 0.1957, 0.4, 0.8156], ["C", "2i", 0.2363, 0.3767, 0.1564], ["C", "2i", 0.2025, 0.4611, 0.5521], ["C", "2i", 0.2649, 0.4192, 0.0186], ["C", "2i", 0.2649, 0.7848, 0.2273], ["C", "2i", 0.2534, 0.9188, 0.4057], ["C", "2i", 0.2924, 0.5052, 0.725], ["C", "2i", 0.2945, 0.5361, 0.5921], ["C", "2i", 0.3152, 0.8681, 0.8628], ["C", "2i", 0.3054, 0.0209, 0.4485], ["C", "2i", 0.3405, 0.8787, 0.2805], ["C", "2i", 0.4568, 0.9514, 0.7644], ["C", "2i", 0.4456, 0.0885, 0.361], ["C", "2i", 0.4882, 0.9416, 0.2006], ["O", "2i", 0.1376, 0.864, 0.185], ["O", "2i", 0.1661, 0.9451, 0.9213], ["O", "2i", 0.3251, 0.6521, 0.2305], ["O", "2i", 0.3513, 0.7319, 0.883], ["F", "2i", 0.1119, 0.8594, 0.4893], ["F", "2i", 0.2191, 0.0544, 0.5718], ["F", "2i", 0.4246, 0.0978, 0.9203], ["F", "2i", 0.5131, 0.8065, 0.5989]], "relaxed_in": "r²SCAN+rVV10", "starting_structure": "a measured one from the Crystallography Open Database"}, "ground_state": {"method": "r²SCAN+rVV10", "program": "dft", "energy_above_hull_meV_per_atom": 303, "magnetic_order": "ferromagnetic", "kind_of_order_is_decided_in_this_method": false}, "notes_on_the_results": {"notes": ["Every transition is moved up by 1.75 eV, which makes the least direct gap 3.79 eV, as in HSE06. The band gap in HSE06 is 3.71 eV, and without phonons nothing is absorbed between the two.", "The transition across r²SCAN+rVV10's least direct gap, at the zone-boundary point k = (0, 0, 0.5), is weak: its Kane energy 2|p|²/m is 0.03 eV, as a mean over polarisations. The first transition at that point whose mean Kane energy is 1 eV or more lies 1.38 eV higher.", "Some polarisation reaches 1 per μm at 3.79 eV, and at 4.43 eV all of them do, a spread of 0.64 eV. The first polarisation lies at 36° from c and the last at 45° from a, 83° apart. In between, the strongest absorption falls back to 0.00 per μm, at 4.00 eV.", "Up to 11 eV, the mean ε₂, smoothed by 0.1 eV, has peaks of 2.8 at 5.4 eV, 3.6 at 6.5 eV, 3.2 at 7.6 eV and 1.3 at 9.1 eV.", "The remaining notes are on the crystal's structure and ground state.", "Its volume ends 6% smaller than in the measured structure from which it began. The calculation leaves out thermal and zero-point expansion.", "The magnetic order is undecided, since the lowest states are too close to rank with confidence.", "The gap depends on the order: in r²SCAN+rVV10 and on the same k-points, another state, with opposed spins and no net moment, has a gap that is 0.07 eV wider."]}, "run_times": {"this_property": ["HSE06 single point with band energies (74 atoms, 12 k-points, bands at 6 k-points, spin-polarised): 76 s on 32 vCPUs (AMD EPYC).", "r²SCAN+rVV10 single point with independent-particle optics (74 atoms, 96 k-points, 342 bands, k·p interpolation between the k-points, spin-polarised): 6.7 min on 16 vCPUs (AMD EPYC).", "r²SCAN+rVV10 single point with independent-particle optics (74 atoms, 96 k-points, 1 k-point for the optics, 96 empty bands, spin-polarised): 5.8 min on 16 vCPUs (AMD EPYC).", "Together these used 4.0 vCPU-hours."]}}